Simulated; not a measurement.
{"series": "Exchange of Cp in MCp2Me2 with NH3, in the gas", "what_changes": "the central atom, M", "about": "These values are gathered from the members' own records, and the series may have further members that aren't given here. A pair of members is compared in the methods that have both. The methods disagree on it if two put it in opposite orders, each by more than any stated margin, and it's otherwise too close to tell if one is within that margin. Signs are counted likewise. A percentage is null where the mean size is within the margin. Agreement between methods doesn't show that they're right.", "quantities": [{"quantity": "the reaction's enthalpy at 298 K, in kJ/mol", "methods_and_checks": ["Single points, in Gaussian bases, on PBE0-D3(BJ) structures, with shared vibrational and spin–orbit terms. CCSD(T) is in a triple-zeta basis, with MP2's correction to quadruple zeta. A member may never have been made. The check that follows covers only the members that are marked as within it. On 30 measured exchange enthalpies (nearly all the mean, per ligand, of replacing all of a centre's halides, methyls or hydrides with HF or water), ωB97M-V is off by a mean of 5 kJ/mol (11%), and passes the marks that were set beforehand."], "members": [{"member": "TiCp2Me2", "ωB97M-V": 69.1, "PBE0-D3(BJ)": 69.9, "r²SCAN-D4": 64.7, "ωB97M(2)": 89.3, "CCSD(T)": 79.8}, {"member": "ZrCp2Me2", "ωB97M-V": 110.9, "PBE0-D3(BJ)": 109.9, "r²SCAN-D4": 104.5, "ωB97M(2)": 119.9, "CCSD(T)": 114.4}, {"member": "HfCp2Me2", "ωB97M-V": 91.2, "PBE0-D3(BJ)": 89.0, "r²SCAN-D4": 82.4, "ωB97M(2)": 104.0, "CCSD(T)": 90.8}], "agreement": {"margin": 4.0, "all methods": {"on_each_member's_sign": {"agree": 3, "disagree": 0}, "on_each_pair's_order": {"agree": 3, "disagree": 0}}, "PBE0-D3(BJ) against ωB97M-V": {"on_each_member's_sign": {"agree": 3, "disagree": 0}, "on_each_pair's_order": {"agree": 3, "disagree": 0}, "mean_difference": -0.8, "mean_absolute_difference_as_percent_of_the_mean_size": 1.5, "mean_absolute_difference_in_changes_between_members_as_percent_of_their_mean_size": 7.2}, "r²SCAN-D4 against ωB97M-V": {"on_each_member's_sign": {"agree": 3, "disagree": 0}, "on_each_pair's_order": {"agree": 3, "disagree": 0}, "mean_difference": -6.53, "mean_absolute_difference_as_percent_of_the_mean_size": 7.2, "mean_absolute_difference_in_changes_between_members_as_percent_of_their_mean_size": 10.5}, "ωB97M(2) against ωB97M-V": {"on_each_member's_sign": {"agree": 3, "disagree": 0}, "on_each_pair's_order": {"agree": 3, "disagree": 0}, "mean_difference": 14.0, "mean_absolute_difference_as_percent_of_the_mean_size": 15.5, "mean_absolute_difference_in_changes_between_members_as_percent_of_their_mean_size": 26.8}, "CCSD(T) against ωB97M-V": {"on_each_member's_sign": {"agree": 3, "disagree": 0}, "on_each_pair's_order": {"agree": 3, "disagree": 0}, "mean_difference": 4.6, "mean_absolute_difference_as_percent_of_the_mean_size": 5.4, "mean_absolute_difference_in_changes_between_members_as_percent_of_their_mean_size": 26.6}}}, {"quantity": "the saddle point's enthalpy over the separate reactants at 298 K, in kJ/mol", "methods_and_checks": ["Single points, in Gaussian bases, on PBE0-D3(BJ) structures, with shared vibrational and spin–orbit terms. CCSD(T) is in a triple-zeta basis, with MP2's correction to quadruple zeta. A member may never have been made. The check that follows covers only the members that are marked as within it. A check on 9 measured activation energies (of β-hydride elimination from alkyls of B, Al and Ga, and of the decay of SiH4, Si2H6 and GeH4) missed its marks, as only 5 gave a saddle in PBE0. With ωB97M-V added for such saddles, 9 of the same cases give one, and ωB97M-V is off by a mean of 10 kJ/mol (6.3%), and most on Si2H6, whose saddle lies under its products. Its changes between like molecules are 83% off, and too few are clear for a verdict. Any complex of the two reactants isn't calculated here. Where a Lewis acid meets a base such as NH3 or H2O, the barrier from their complex can be higher by 100 kJ/mol or more."], "members": [{"member": "TiCp2Me2", "ωB97M-V": 143.5, "PBE0-D3(BJ)": 125.1, "r²SCAN-D4": 117.9, "ωB97M(2)": 161.7, "CCSD(T)": 153.5}, {"member": "ZrCp2Me2", "ωB97M-V": 154.2, "PBE0-D3(BJ)": 140.4, "r²SCAN-D4": 131.8, "ωB97M(2)": 162.2, "CCSD(T)": 158.0}, {"member": "HfCp2Me2", "ωB97M-V": 143.7, "PBE0-D3(BJ)": 128.4, "r²SCAN-D4": 120.4, "ωB97M(2)": 154.3, "CCSD(T)": 146.5}], "agreement": {"margin": 4.0, "all methods": {"on_each_member's_sign": {"agree": 3, "disagree": 0}, "on_each_pair's_order": {"agree": 1, "disagree": 0, "too_close_to_tell": 2}}, "PBE0-D3(BJ) against ωB97M-V": {"on_each_member's_sign": {"agree": 3, "disagree": 0}, "on_each_pair's_order": {"agree": 2, "disagree": 0, "too_close_to_tell": 1}, "mean_difference": -15.8, "mean_absolute_difference_as_percent_of_the_mean_size": 10.8, "mean_absolute_difference_in_changes_between_members_as_percent_of_their_mean_size": 43.0}, "r²SCAN-D4 against ωB97M-V": {"on_each_member's_sign": {"agree": 3, "disagree": 0}, "on_each_pair's_order": {"agree": 2, "disagree": 0, "too_close_to_tell": 1}, "mean_difference": -23.8, "mean_absolute_difference_as_percent_of_the_mean_size": 16.2, "mean_absolute_difference_in_changes_between_members_as_percent_of_their_mean_size": 29.9}, "ωB97M(2) against ωB97M-V": {"on_each_member's_sign": {"agree": 3, "disagree": 0}, "on_each_pair's_order": {"agree": 1, "disagree": 0, "too_close_to_tell": 2}, "mean_difference": 12.3, "mean_absolute_difference_as_percent_of_the_mean_size": 8.3, "mean_absolute_difference_in_changes_between_members_as_percent_of_their_mean_size": 95.3}, "CCSD(T) against ωB97M-V": {"on_each_member's_sign": {"agree": 3, "disagree": 0}, "on_each_pair's_order": {"agree": 2, "disagree": 0, "too_close_to_tell": 1}, "mean_difference": 5.53, "mean_absolute_difference_as_percent_of_the_mean_size": 3.8, "mean_absolute_difference_in_changes_between_members_as_percent_of_their_mean_size": 67.3}}}]}